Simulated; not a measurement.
{"formula": "BaCu3", "space_group": "Pmmn", "property": "optical response and colour of a metal", "method": {"name": "r²SCAN", "program": "dft", "known_error": "In our tests on 21 metals, its reflectance near 633 nm missed the measured one by 4 percentage points in the median, but by 19 to 28 in copper, TiN and AuAl₂, and in an earlier test by 38 in VN."}, "notes": ["The spectrum is that of independent particles, without local fields or spin–orbit coupling. The free electrons' damping isn't calculated, but taken as 0.1 eV. The transitions between bands are smeared by 0.1 eV, and their lifetimes, which would smooth peaks and dips, are left out.", "A reflectance is a flat surface's at normal incidence, and the colour is that of its mirror reflection in daylight. They and ε are means over polarisations. The film is free-standing and has that mean ε, and the sunlight is AM1.5G. The sphere is far smaller than the wavelength, and a value for a range is a mean over photon energy.", "r²SCAN puts the filled d bands of Cu too high, so any transitions from them begin too low, in a true metal by some tenths of an eV.", "The lowest plasmon is taken as the first energy at which ε₁ rises through zero with an ε₂ under 2, or under 5 if that zero is sharp. The strongest peak of energy loss can lie far higher."], "values": {"unscreened_plasma_energy_of_free_electrons_eV": 4.12, "least_unscreened_plasma_energy_over_polarisations_eV": 2.25, "polarisation_of_plasmon_and_onset": "along a", "lowest_plasmon_eV": 7.09, "interband_onset_eV": null, "reflectance_percent": {"450 nm": 48, "550 nm": 57, "633 nm": 66, "650 nm": 66}, "permittivity_at_633_nm": {"ε1": -9.2, "ε2": 11}, "interband_ε2": {"0.5 eV": 69, "0.75 eV": 48, "1 eV": 28, "1.25 eV": 22, "1.5 eV": 17, "2 eV": 10, "3 eV": 7.6, "5 eV": 4.0}, "plasmonic_quality_−ε1/ε2_at_633_nm": 0.83, "colour_CIELAB": {"L*": 80, "a*": 4, "b*": 9, "C*": 10}, "sunlight_absorbed_by_an_opaque_piece_percent": 38, "daylight_through_a_10_nm_film_percent": 42, "width_of_hyperbolic_range_eV": 0.0, "absorption_of_a_small_sphere_in_water_um2_per_um3": {"400 to 700 nm": 26, "700 to 1350 nm": 5.0}, "mean_interband_ε2_from_800_to_2500_nm": 34}, "structure": {"origin_choice": 2, "cell": {"a": 4.211, "b": 6.861, "c": 5.894}, "sites": [["Ba", "2a", 0.25, 0.25, 0.1165], ["Cu", "2b", 0.25, 0.75, 0.3909], ["Cu", "4e", 0.25, 0.0655, 0.5908]], "relaxed_in": "r²SCAN", "starting_structure": "a calculated one from the Alexandria database"}, "ground_state": {"method": "r²SCAN", "program": "dft", "energy_above_hull_meV_per_atom": 13, "magnetic_order": "none"}, "notes_on_the_results": {"notes": ["The free electrons' plasma energy is 4.12 eV (5.1 along a, 4.5 along b and 2.2 along c). The plasmon is given for light polarised along a, where the crystal conducts best. With the transitions between bands, the lowest plasmon lies at 7.09 eV, where that polarisation's ε₁ rises through zero and ε₂, with the free electrons' part, is 1.5. By axis, the lowest plasmons are: 7.09 eV along a, 7.56 eV along b and none under 8 eV (a zero at 0.43 eV is too damped) along c.", "For light polarised along a, the ε₂ of the transitions between bands is already over 1 at 0.3 eV, the lowest energy that is looked at, so no onset is given. A clear window, in which it stays under 1 just above the plasmon, is looked for only where the plasmon lies under 5 eV.", "At 633 nm, by axis, ε is −13 + 7.7i along a, −12 + 13i along b and −2.1 + 12i along c. Depending on the polarisation, it reflects 78% along a, 70% along b and 50% along c, a contrast of 28 points.", "The absorption of a small sphere of it in water has no strong, clear peak between 0.5 and 5 eV, but rises to 104 μm² per μm³ by 5 eV. The sphere's plasmon needs ε₁ near −3.5 and a small ε₂.", "From 2.32 eV to 3.66 eV, ε₁ is negative for one polarisation and positive for another, and that is the widest of several such stretches. But to count as hyperbolic it has to be larger in size than ε₂ in both, and no such range is 0.05 eV wide. Within that stretch it comes nearest at 2.80 eV, where ε is −4.6 + 6.3i along a, −5.3 + 8.1i along b and 4.5 + 7.9i along c.", "The remaining notes are on the crystal's structure and ground state.", "The crystal lies 13 meV per atom above another structure of this formula, one from Alexandria in space group R-3m."]}, "run_times": {"this_property": ["r²SCAN single point with independent-particle optics (8 atoms, 360 k-points, 180-point k-mesh for the optics, 127 bands, k·p interpolation between the k-points): 2.6 min on 4 vCPUs (Intel Xeon)."]}}